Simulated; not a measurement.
{"formula": "Li3Ce3MnSe8", "space_group": "R-3m", "property": "magnetic ground state among collinear orders", "method": {"name": "r²SCAN", "program": "dft", "known_error": "On compounds of Ce, Yb and the actinides in our tests, it told rightly whether a magnet has a net moment or is an antiferromagnet in 29 of 41, and gave moments to 30 of 43 that have no magnetic order. Its competing phases and elements may have used any of our builds. Put on one zero, their energies agreed within 0.13 meV per atom in nine of ten, but about one magnetic run in fifty ended in another state."}, "notes": ["The moments are spins alone, and a site's is that within a sphere whose radius is about 0.4 of its atom's shortest bond.", "A label such as Se2 counts that element's sites, in the structure's order.", "The polarisation is averaged over about 0.1 eV.", "r²SCAN leaves the 4f electron of trivalent Ce at the Fermi level, which can make an insulator a metal. A partly filled 4f shell has several states in r²SCAN, and a calculation can end in one that is up to 0.1 eV per atom above the lowest.", "Without a U, r²SCAN can turn an insulating sulfide or selenide with moments into a metal, as r²SCAN did GaV₄S₈ in our tests, though most such metals had no gap in HSE06 either.", "r²SCAN can give a metal moments that are too large, or that the real one lacks, and can choose the wrong order.", "The moment on Ce is the spin alone, without the orbital moment, which opposes the spin and is usually larger."], "caution": "Some of these results are doubtful; see the notes after them.", "values": {"magnetic_order": "ferromagnetic", "kind_of_order_is_decided_in_this_method": true, "net_moment_μB_per_formula_unit": 6.0, "magnetisation_T": 0.19, "site_moments_μB": {"Ce": 0.76, "Mn": 4.02, "Se2": -0.07}, "spin_polarisation_at_fermi_level_percent": 100, "whole_band_gap_of_the_insulating_spin_eV": 2.07, "list_of_orders": [{"order": "parallel spins", "energy_meV_per_magnetic_atom": 0}, {"order": "Ce opposed to Mn (spins opposed in none of the Ce–Ce pairs at 4.12 Å, none at 6.82 Å and all of the Ce–Mn pairs at 4.12 Å)", "energy_meV_per_magnetic_atom": 11.2}, {"order": "spins opposed in 1/3 of the Ce–Ce pairs at 4.12 Å, 1/3 at 6.82 Å and 1/3 of the Ce–Mn pairs at 4.12 Å", "energy_meV_per_magnetic_atom": 12.5}]}, "structure": {"cell": {"a": 8.25, "c": 19.183}, "sites": [["Li", "9d", 0.5, 0, 0.5], ["Ce", "9e", 0.5, 0, 0], ["Mn", "3a", 0, 0, 0], ["Se", "6c", 0, 0, 0.2464], ["Se", "18h", 0.1528, 0.8472, 0.0805]], "relaxed_in": "r²SCAN", "starting_structure": "a calculated one from the Alexandria database"}, "ground_state": {"method": "r²SCAN", "program": "dft", "energy_above_hull_meV_per_atom": 56}, "notes_on_the_results": {"notes": ["By their coarse meshes of k-points, the list's energies can be several meV off.", "This is the lowest state found from ten collinear starts. The list's distances and energies, per Ce or Mn atom, are from rougher runs with fewer k-points, on the structure relaxed from parallel spins. With the full k-points, and relaxed only where that promised a gain, the best other state lies 11.2 meV per Ce or Mn atom higher. The list leaves out further states, from +12.9 up.", "The Mn ions lie on a symmetry axis and, by a rough count from the net moment, may have their d level partly filled. Uniform strains that split it led to no clearly lower state, but no run started from a Jahn–Teller distortion that alternates from ion to ion. So r²SCAN could have missed a gap that needs such a distortion, or an order of the orbitals or charges.", "The ground state's Fermi level lies about 0.4 eV below a gap of about 0.3 eV, with 2 holes between them for every 15 atoms. It is a half-metal, with its gap in the minority spin."]}}